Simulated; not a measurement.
{"formula": "ScNi2Sn", "space_group": "P6_3/mmc", "property": "plasma frequency and Fermi velocity", "method": {"name": "r²SCAN", "program": "The DFT code and BoltzTraP2 26.3.1", "known_error": "In our tests on 28 metals, its plasma frequencies missed the measured ones by 13% in the median and were mostly too high, most of all in the magnets Fe and FeSn, at 1.7 and 2.6 times the measured."}, "notes": ["BoltzTraP2 interpolated the bands from 5958 irreducible k-points. The sums over the Fermi surface are at 300 K, without spin–orbit coupling. The plasma frequency is Drude's, unscreened. All electrons are taken to have one mean free path λ, which isn't calculated. Correlations that make electrons heavier are left out."], "caution": "The crystal's structure or ground state is in some doubt; see the notes after the results.", "values": {"plasma_frequency_eV": 3.34, "rms_fermi_velocity_1e5_m_per_s": 4.43, "resistivity_times_mean_free_path_1e-16_ohm_m2": 19.9, "lowest_plasma_frequency_eV": 2.25, "highest_plasma_frequency_eV": 4.84, "resistivity_times_mean_free_path_along_best_axis_1e-16_ohm_m2": 9.87, "resistivity_times_mean_free_path_along_worst_axis_1e-16_ohm_m2": 40.5}, "structure": {"cell": {"a": 4.335, "c": 7.584}, "sites": [["Sc", "2a", 0, 0, 0], ["Ni", "4f", "1/3", "2/3", 0.5917], ["Sn", "2c", "1/3", "2/3", 0.25]], "relaxed_in": "r²SCAN", "starting_structure": "a calculated one from the Open Quantum Materials Database"}, "ground_state": {"method": "r²SCAN", "program": "dft", "energy_above_hull_meV_per_atom": 12, "magnetic_order": "none"}, "notes_on_the_results": {"notes": ["The plasma frequency is 2.25 eV in the ab plane and 4.84 along c, with a root mean square of 3.34. On their own k-mesh, these sums have 0.34 states per eV and atom at the Fermi level.", "The resistivity times λ is 40.5 × 10⁻¹⁶ Ω m² in the ab plane and 9.87 along c, with a harmonic mean of 19.9.", "The remaining notes are on the crystal's structure and ground state.", "Another structure of this formula, a measured one (COD 1522180) in space group Fm-3m, lies 7 meV per atom below the crystal."]}, "run_times": {"this_property": ["r²SCAN single point with band energies, 2 runs (8 atoms, 486 k-points): 13 s (bands at 64 k-points) and 18 s (bands at 135 k-points) on 4 vCPUs (AMD EPYC).", "r²SCAN single point with band energies, 13 runs (8 atoms, 486 k-points): from 8 s (bands at 336 k-points) to 24 s (bands at 1,489 k-points) on 16 vCPUs, summing to 3.1 min.", "BoltzTraP2, band interpolation and Boltzmann transport, 5 runs (8 atoms, 5 bands): from 2 s (135 irreducible k-points) to 48 s (2,197 irreducible k-points) on 4 vCPUs (AMD EPYC), summing to 63 s.", "BoltzTraP2, band interpolation and Boltzmann transport (8 atoms, 5 bands, 5,958 irreducible k-points): 3.8 min on 32 vCPUs (AMD EPYC).", "Together these used 3.0 vCPU-hours."]}}